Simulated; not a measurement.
{"material": "amorphous Ga₁₄Se₆₄Te₂₂", "nominal_atomic_percent": {"Ga": 14.0, "Se": 64.0, "Te": 22.0}, "how_its_cells_were_made": "A learned potential (a NEP) cooled 6 melts of about 100 atoms (starting temperature 1200 K) at 0.7 K/ps, under 0.3 GPa, and another, PET-MAD, annealed them. VASP, in r²SCAN+rVV10 without spin, then relaxed each glass's atoms and volume at 0 K. The melts were cooled under a load, which was chosen to bring six trial glasses near their measured densities. So fast a quench leaves more disorder than a real glass has, and the composition may really crystallise or unmix.", "cell": "Number 4 of 6. One cell's values scatter about the glass's.", "atoms_in_the_cell": {"Ga": 14, "Se": 64, "Te": 22}, "structure": {"method": "A learned potential's quench, last relaxed in r²SCAN+rVV10 by our DFT code.", "cubic_cell_side_angstrom": 14.436, "positions_angstrom": {"Ga": [[4.95, 13.31, 5.3], [3.7, 10.15, 14.36], [12.22, 14.37, 3.63], [5.97, 12.91, 0.62], [8.12, 12.45, 3.76], [2.67, 11.59, 6.98], [7.33, 9.48, 1.82], [9.58, 12.07, 0.51], [11.54, 0.78, 7.01], [10.85, 11.89, 8.77], [0.21, 14.34, 0.76], [13.21, 11.87, 5.96], [1.45, 12.96, 3.8], [7.05, 10.23, 12.83]], "Se": [[8.28, 4.52, 6.12], [11.7, 12.67, 13.93], [11.3, 5.94, 8.35], [4.07, 8.06, 2.98], [3.47, 1.29, 10.66], [13.4, 9.24, 0.85], [7.7, 12.49, 13.41], [10.76, 1.47, 4.83], [7.31, 5.59, 0.72], [2.43, 8.83, 12.81], [3.72, 5.67, 11.83], [3.88, 12.45, 13.99], [3.79, 4.12, 1.0], [9.13, 4.98, 2.0], [1.42, 5.77, 12.32], [2.68, 6.53, 8.39], [0.03, 0.49, 4.73], [4.84, 11.15, 6.2], [1.6, 1.72, 1.51], [8.1, 3.64, 10.67], [12.42, 12.81, 10.32], [1.03, 4.54, 4.04], [1.01, 11.07, 5.28], [9.57, 9.74, 1.0], [2.36, 13.83, 7.82], [10.38, 7.35, 6.72], [2.51, 10.2, 8.94], [5.79, 8.82, 14.41], [4.53, 0.23, 7.45], [12.44, 10.45, 7.67], [1.49, 2.68, 7.34], [2.62, 9.87, 2.25], [6.12, 8.35, 10.19], [5.84, 0.9, 0.83], [3.55, 13.99, 3.55], [7.58, 7.75, 3.49], [13.75, 14.09, 6.86], [9.27, 10.73, 5.02], [6.96, 0.1, 10.34], [12.01, 2.37, 8.74], [9.15, 9.06, 12.57], [0.02, 7.24, 6.82], [9.42, 2.57, 1.53], [13.15, 7.59, 13.65], [0.4, 14.32, 12.76], [11.26, 6.34, 0.24], [11.86, 12.08, 4.05], [12.54, 6.58, 3.4], [6.02, 13.22, 8.72], [0.47, 12.23, 1.77], [7.54, 9.15, 5.39], [5.6, 10.49, 10.94], [2.97, 7.23, 4.83], [7.18, 14.2, 5.2], [6.18, 11.46, 2.64], [13.21, 3.54, 13.37], [0.56, 8.43, 2.34], [12.47, 0.87, 1.41], [9.36, 13.7, 2.21], [9.8, 13.66, 7.51], [10.09, 5.72, 12.8], [7.61, 6.27, 7.54], [8.67, 10.95, 9.17], [4.6, 3.95, 13.24]], "Te": [[0.44, 10.26, 12.09], [0.18, 8.32, 9.27], [0.34, 3.67, 11.26], [5.98, 3.35, 6.12], [4.28, 7.83, 7.05], [11.67, 4.06, 4.19], [12.11, 7.37, 10.32], [7.91, 1.9, 14.11], [6.39, 4.98, 9.39], [12.48, 8.19, 5.36], [8.79, 8.59, 10.03], [3.2, 3.31, 4.07], [11.01, 3.29, 12.19], [13.75, 3.96, 7.68], [5.63, 4.88, 2.66], [8.81, 1.52, 9.21], [6.48, 2.07, 3.72], [13.87, 3.18, 2.32], [2.28, 1.6, 12.92], [10.9, 14.04, 11.94], [1.72, 12.12, 10.45], [2.91, 3.47, 9.33]]}}, "density": {"method": "The volume that VASP's r²SCAN+rVV10 gave after the learned potential's quench.", "known_error": "It was about 4% under the measured density in 32 chalcogenide glasses and films.", "g_per_cm3": 4.88}, "thermal_conductivity": {"method": "Calculated by the harmonic theory of Allen and Feldman, in r²SCAN+rVV10 without spin, by our plane-wave PAW DFT code. That relaxed the cell's atoms again at its volume, to 0.003 eV/Å, and found its force constants by perturbation theory, at 420 eV and Γ. They were interpolated to 4×4×4 wavevectors. The long-ranged forces of the Born charges are left out in this cell, where the filled and empty levels at that k-point, which may be a defect's, lie within 0.5 eV, and the levels there are smeared by 0.05 eV. A mode's diffusivity sums its couplings to the others by the heat flux, and we gave that sum's delta function a Gaussian's standard deviation of 0.33 meV, which is four spacings of the lower half of the modes. The modes have Bose–Einstein statistics, and the structure is frozen at every temperature. Anharmonicity, the long free paths of sound waves, any electrons' heat and a film's interfaces are left out.", "known_error": "It usually reads low, and it failed its check on changes. For about 35 chalcogenide glasses and films at room temperature, it gave a median of about 0.75 of the measured value, and 0.6 to 1.15 for eight in ten. Most bulk selenides read about 0.7, as did Ge₂Sb₂Te₅, the best-measured film, while one laboratory's films and two Te-rich glasses mostly read high. It followed the changes among bulk Ge–Ga–Se glasses, but among like tellurides it did worse than assuming none. Other temperatures are unchecked, and many such glasses soften or crystallise below 600 K.", "cautions": ["Some of these results are doubtful; see the notes after them."], "at_300_k_w_per_m_k": 0.139, "along_x_y_and_z_at_300_k_w_per_m_k": [0.147, 0.128, 0.142], "by_temperature_w_per_m_k": {"100 K": 0.129, "150 K": 0.135, "200 K": 0.137, "250 K": 0.139, "300 K": 0.139, "400 K": 0.14, "500 K": 0.14, "600 K": 0.14}, "notes_on_the_results": {"cautions": ["In this cell, some interpolated modes away from Γ are imaginary, and are left out."]}}, "run_times": ["r²SCAN+rVV10 relaxation, perturbation theory and Allen–Feldman sums in our DFT code (100 atoms): 3,947 s on 16 vCPUs (AMD EPYC)."]}